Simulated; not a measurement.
{"material": "amorphous Ga₁₇Sb₁₅Te₆₂Se₆", "nominal_atomic_percent": {"Ga": 17.0, "Sb": 15.0, "Se": 6.0, "Te": 62.0}, "how_its_cells_were_made": "A learned potential (a NEP) cooled 6 melts of about 100 atoms (starting temperature 1200 K) at 0.7 K/ps, under 0.3 GPa, and another, PET-MAD, annealed them. VASP, in r²SCAN+rVV10 without spin, then relaxed each glass's atoms and volume at 0 K. The melts were cooled under a load, which was chosen to bring six trial glasses near their measured densities. So fast a quench leaves more disorder than a real glass has, and the composition may really crystallise or unmix.", "cell": "Number 1 of 6. One cell's values scatter about the glass's.", "atoms_in_the_cell": {"Ga": 17, "Sb": 15, "Se": 6, "Te": 62}, "structure": {"method": "A learned potential's quench, last relaxed in r²SCAN+rVV10 by our DFT code.", "cubic_cell_side_angstrom": 14.94, "positions_angstrom": {"Ga": [[1.33, 6.46, 0.38], [10.85, 10.31, 2.89], [7.91, 14.79, 9.92], [13.72, 7.67, 3.45], [7.99, 11.09, 9.65], [12.75, 8.6, 14.75], [8.28, 2.93, 2.84], [9.13, 7.29, 13.82], [13.83, 5.81, 7.44], [5.86, 6.7, 13.79], [0.86, 8.79, 7.26], [1.93, 6.38, 9.34], [10.29, 2.93, 9.9], [2.11, 3.01, 11.66], [5.38, 8.36, 9.24], [11.77, 2.04, 2.27], [13.74, 3.58, 10.38]], "Sb": [[9.28, 12.08, 6.31], [10.01, 13.71, 2.02], [7.24, 7.1, 2.25], [3.8, 0.85, 6.7], [1.49, 11.97, 5.21], [11.24, 8.53, 7.42], [13.44, 12.4, 8.15], [6.47, 4.82, 6.46], [3.2, 0.07, 2.79], [14.77, 0.73, 5.33], [3.09, 13.82, 11.98], [0.04, 3.33, 2.16], [5.85, 2.87, 9.75], [11.69, 0.26, 13.01], [1.37, 10.54, 13.44]], "Se": [[13.31, 2.68, 4.16], [11.76, 8.12, 2.03], [1.21, 6.37, 6.96], [4.3, 6.27, 9.74], [9.93, 1.45, 3.72], [0.82, 4.98, 11.03]], "Te": [[8.36, 5.18, 4.35], [12.37, 6.42, 5.33], [9.21, 0.09, 7.68], [2.95, 8.57, 0.24], [5.36, 5.4, 1.09], [4.17, 11.13, 12.1], [7.71, 13.31, 3.96], [7.36, 8.91, 10.86], [0.48, 14.15, 2.99], [8.52, 12.85, 11.5], [1.75, 1.38, 9.68], [12.54, 3.99, 0.69], [11.47, 0.55, 9.29], [13.7, 10.09, 6.33], [3.63, 7.47, 12.65], [5.27, 8.18, 4.15], [14.28, 6.8, 13.73], [4.62, 3.3, 12.29], [9.88, 5.74, 1.09], [14.65, 12.24, 11.05], [12.7, 0.05, 0.74], [1.79, 13.16, 14.41], [5.15, 0.4, 13.26], [4.31, 5.69, 4.79], [3.73, 10.47, 9.26], [8.26, 2.02, 11.35], [5.32, 0.1, 9.36], [10.99, 8.79, 12.83], [3.13, 3.28, 8.19], [12.45, 12.39, 12.71], [6.73, 11.7, 7.45], [0.72, 8.74, 9.89], [10.59, 10.94, 8.95], [14.0, 10.87, 0.49], [0.76, 5.98, 2.98], [9.94, 11.27, 0.64], [13.96, 1.08, 11.44], [12.22, 13.86, 5.69], [8.6, 3.39, 0.3], [11.58, 4.6, 11.42], [9.04, 6.71, 8.97], [9.6, 4.18, 7.68], [12.67, 12.19, 3.49], [1.17, 13.34, 7.67], [4.71, 12.17, 1.29], [9.44, 9.43, 4.91], [8.27, 0.0, 0.08], [6.43, 1.56, 5.82], [6.55, 12.86, 14.1], [2.38, 2.27, 4.51], [5.83, 2.07, 3.17], [7.77, 5.59, 12.38], [13.65, 3.28, 7.8], [0.78, 2.31, 13.76], [2.56, 4.07, 0.25], [4.05, 13.21, 4.83], [13.14, 7.31, 9.61], [7.04, 7.67, 7.09], [7.11, 8.86, 14.72], [6.72, 11.0, 2.83], [3.08, 9.76, 6.33], [0.46, 9.63, 2.7]]}}, "density": {"method": "The volume that VASP's r²SCAN+rVV10 gave after the learned potential's quench.", "known_error": "It was about 4% under the measured density in 32 chalcogenide glasses and films.", "g_per_cm3": 5.68}, "thermal_conductivity": {"method": "Calculated by the harmonic theory of Allen and Feldman, in r²SCAN+rVV10 without spin, by our plane-wave PAW DFT code. That relaxed the cell's atoms again at its volume, to 0.003 eV/Å, and found its force constants by perturbation theory, at 420 eV and Γ. They were interpolated to 4×4×4 wavevectors. The long-ranged forces of the Born charges are left out in this cell, where the filled and empty levels at that k-point, which may be a defect's, lie within 0.5 eV, and the levels there are smeared by 0.05 eV. A mode's diffusivity sums its couplings to the others by the heat flux, and we gave that sum's delta function a Gaussian's standard deviation of 0.29 meV, which is four spacings of the lower half of the modes. The modes have Bose–Einstein statistics, and the structure is frozen at every temperature. Anharmonicity, the long free paths of sound waves, any electrons' heat and a film's interfaces are left out.", "known_error": "It usually reads low, and it failed its check on changes. For about 35 chalcogenide glasses and films at room temperature, it gave a median of about 0.75 of the measured value, and 0.6 to 1.15 for eight in ten. Most bulk selenides read about 0.7, as did Ge₂Sb₂Te₅, the best-measured film, while one laboratory's films and two Te-rich glasses mostly read high. It followed the changes among bulk Ge–Ga–Se glasses, but among like tellurides it did worse than assuming none. Other temperatures are unchecked, and many such glasses soften or crystallise below 600 K.", "at_300_k_w_per_m_k": 0.151, "along_x_y_and_z_at_300_k_w_per_m_k": [0.165, 0.148, 0.138], "by_temperature_w_per_m_k": {"100 K": 0.141, "150 K": 0.147, "200 K": 0.149, "250 K": 0.15, "300 K": 0.151, "400 K": 0.151, "500 K": 0.151, "600 K": 0.152}}, "run_times": ["r²SCAN+rVV10 relaxation, perturbation theory and Allen–Feldman sums in our DFT code (100 atoms): 5,036 s on 16 vCPUs (AMD EPYC)."]}